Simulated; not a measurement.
{"formula": "MoC", "space_group": "P6_3/mmc", "property": "the elastic constants, and the bulk, shear and Young's moduli", "method": {"name": "small strains, starting from the crystal as relaxed in r²SCAN", "program": "VASP 6.6.1", "run_in": "r²SCAN", "as_run": ["VASP strained the relaxed crystal, in r²SCAN."], "in_general": "The cell is strained slightly along each independent direction, its atoms are relaxed, and the elastic constants are read from the stresses, in the ground state's own method and magnetic order. The moduli are Hill's means for a dense polycrystal at 0 K. They say how a perfect crystal gives at first, and nothing of when it yields or breaks. Our DFT code, VASP or ABINIT gives the forces and stresses, and our own scripts fit the constants to them. Outside our DFT code they also relax the atoms, and they correct VASP's stress for its cutoff."}, "notes": ["VASP strained the relaxed crystal, in r²SCAN."], "values": {"bulk_modulus_in_GPa": 349, "shear_modulus_in_GPa": 139, "Young's_modulus_in_GPa": 369}, "structure": {"cell": {"a": 3.021, "c": 10.59}, "sites": [["Mo", "4f", "1/3", "2/3", 0.6198], ["C", "2a", 0, 0, 0], ["C", "2c", "1/3", "2/3", 0.25]], "relaxed_in": "r²SCAN", "starting_structure": "a calculated one from the Materials Project"}, "notes_on_the_results": {"notes": ["Elastic constants in GPa (atoms relaxed under strains of about 2%, x along a and y in the plane of a and b): C₁₁ = 538, C₁₂ = 167, C₁₃ = 316, C₃₃ = 495, C₄₄ = 149.", "A polycrystal, by Hill's mean: bulk modulus 349 GPa, shear modulus 139 GPa, Young's modulus 369 GPa, Poisson's ratio 0.32."]}, "run_times": {"this_calculation": ["The learned potential PET-OMat, finite-difference Hessian to precondition DFT's relaxation, 4 runs (8 atoms): 16 to 17 s each on 4 vCPUs (AMD EPYC), summing to 66 s.", "VASP, r²SCAN relaxation in a fixed cell for the elastic constants, 2 runs (8 atoms, 3,388 k-points): 5.8 min (3 steps) and 10 min (4 steps) on 16 vCPUs.", "VASP, r²SCAN relaxation in a fixed cell for the elastic constants, 2 runs (8 atoms, 3,388 k-points, 6 steps): 38 to 45 min each on 32 vCPUs (AMD EPYC).", "Together these used 48 vCPU-hours."]}}